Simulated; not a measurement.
{"formula": "Zr2Co5GaB2", "space_group": "P4/mbm", "property": "altermagnetism and spin splitting", "method": {"name": "r²SCAN", "program": "dft", "known_error": "Its classing of a given order agreed with a second analysis for all 137 antiferromagnets in our tests, so it is as sure as the calculated order and structure."}, "notes": ["The remaining notes are on the crystal's structure and ground state.", "r²SCAN puts the magnetic metals Cr, Fe and Co too low in energy beside many of their compounds, so one that has been made can seem unstable, most of all where that element is among its competing phases.", "r²SCAN can give a metal moments that are too large, or that the real one lacks, and can choose the wrong order."], "values": {"is_altermagnet": false, "largest_spin_moment_within_a_sphere_μB": 0.71, "best_other_order_less_best_altermagnet_meV_per_magnetic_atom": -19}, "structure": {"cell": {"a": 8.717, "c": 3.024}, "sites": [["Zr", "4g", 0.1769, 0.6769, 0], ["Co", "2c", 0, 0.5, 0.5], ["Co", "8j", 0.0684, 0.2234, 0.5], ["Ga", "2a", 0, 0, 0], ["B", "4g", 0.3812, 0.8812, 0]], "relaxed_in": "r²SCAN", "starting_structure": "a calculated one from the Alexandria database"}, "ground_state": {"method": "r²SCAN", "program": "dft", "energy_above_hull_meV_per_atom": 33, "magnetic_order": "antiferromagnetic"}, "notes_on_the_results": {"notes": ["In the calculated order, spins are parallel out to 2.88 Å, and opposed in all of the Co1–Co1 pairs at 3.02 Å and in all of the Co2–Co2 pairs at 3.02 Å. An element's sites are numbered as they come in the structure. The real crystal's pattern can be another.", "It isn't an altermagnet, since a translation takes one spin's atoms to the other's, which makes the two spins' bands the same at every k-point. Of the orders that were searched, the best altermagnet lies 19 meV per Co higher. That compares the best order of each sort on the structure and k-points of the search's rougher runs, and so leaves out what each gains by relaxing."]}}